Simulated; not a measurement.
{"formula": "BN", "space_group": "F-43m", "property": "a dopant's or impurity's charge states, levels and formation energy", "of": {"defect": "W on B's site"}, "series": ["Guests on B's site in BN (F-43m)", "W on B's site in different crystals"], "results": {"r²SCAN": {"method": {"name": "r²SCAN supercell at one k-point, searched from several starting structures in PBEsol, corrected for its size, and set against HSE06's band edges, with the energies of the states that are stable or nearly so from a larger supercell of 280 atoms", "program": "VASP 6.6.1 for the supercells and the alignment of the band edges, and our DFT code for the host's permittivities, gap in HSE06 and competing phases, with our own scripts for the search, the relaxations and the size correction", "known_error": "As it's run here, against 33 measured levels of 4d and 5d metals on a site (21 in Si or Ge), this method was 0.18 eV off on average, or 14% of the gap (35% at worst), and mostly too high, where guessing mid-gap is 26% off. Any that it didn't find in the gap (5) count as at its edge. That passed our mark. The tests of the method as it's run here weren't blind: the calculation, and our rules for which values count, were refined after results on those cases had been seen, though nothing was fitted to them. Formation energies were checked only for 8 interstitial 3d metals in Si, and were 0.43 eV (16%) from measured ones on average, and mostly too low.", "formation_energies": "They are VASP's, all lowered by 0.33 eV, which is our DFT code's difference from it on single points at a charge of +1, each with its own elements. That is because VASP's PAW files here are lighter. The codes' difference can change with the guest's valence and bonds, so at another charge most of that shift may not apply."}, "values": {"host_band_gap_in_HSE06_eV": 5.79, "stable_charges": [3, 2, 1, 0, -1], "transition_levels": [{"charges": "+3/+2", "above_valence_band_eV": 0.27, "below_conduction_band_eV": 5.52}, {"charges": "+2/+1", "above_valence_band_eV": 1.39, "below_conduction_band_eV": 4.4}, {"charges": "+1/0", "above_valence_band_eV": 4.42, "below_conduction_band_eV": 1.37}, {"charges": "0/-1", "above_valence_band_eV": 5.73, "below_conduction_band_eV": 0.06}], "formation_energy_with_fermi_level_at_valence_band_top_eV": {"+3": 5.43, "+2": 5.7, "+1": 7.09, "0": 11.51, "-1": 17.25, "-2": 23.83}, "formation_energy_with_fermi_level_in_mid_gap_eV": 9.99, "growth_for_these_energies": {"favours_the_defect": "most", "chemical_potentials_from_elements_at_0_K_eV": {"W": 0.0, "B": -1.6}, "in_equilibrium_with": ["N₂ gas at 1000 K and 1 bar", "elemental W"]}, "unpaired_electrons": {"+3": 0, "+2": 1, "+1": 2, "0": 1, "-1": null}, "capture_of_a_carrier": {"charge_before": 2, "captures": "electron", "zero_phonon_line_eV": 4.4, "relaxation_energy_eV": 0.53, "mean_phonon_energy_meV": 126, "huang_rhys_factor": 4.2, "classical_barrier_to_nonradiative_capture_eV": 7.1, "emission_peak_if_radiative_eV": 3.87, "emission_width_at_300_K_eV": 0.61}}, "bader_charges": {"method": "Bader's partition of r²SCAN's density in our DFT code, on VASP's structures and spins, in units of e. They are usually much smaller than formal charges.", "by_the_cell's_charge": {"+3": {"guest": 2.58, "atom_that_it_replaces": 2.26, "nearest_neighbours": [{"element": "N", "count": 4, "mean_charge": -1.82, "in_the_perfect_crystal": -2.26}]}, "+2": {"guest": 2.3, "atom_that_it_replaces": 2.26, "nearest_neighbours": [{"element": "N", "count": 4, "mean_charge": -1.93, "in_the_perfect_crystal": -2.26}]}, "+1": {"guest": 1.96, "atom_that_it_replaces": 2.26, "nearest_neighbours": [{"element": "N", "count": 4, "mean_charge": -2.04, "in_the_perfect_crystal": -2.26}]}, "0": {"guest": 1.61, "atom_that_it_replaces": 2.26, "nearest_neighbours": [{"element": "N", "count": 4, "mean_charge": -2.11, "in_the_perfect_crystal": -2.26}]}, "−1": {"guest": 1.3, "atom_that_it_replaces": 2.26, "nearest_neighbours": [{"element": "N", "count": 4, "mean_charge": -2.18, "in_the_perfect_crystal": -2.26}]}}}, "second_code": {"method": "Our DFT code repeated the stable states in r²SCAN as single points on VASP's structures and spins, with its own PAW files and its own energies of the elements. It then searched each for a lower electronic state, with the spin free and the atoms held. The structures, the band edges, any change in a larger supercell and any hydrogen-like estimate are taken from the first calculation, so those aren't checked.", "levels_above_valence_band": {"(+3/+2)": {"VASP_eV": 0.27, "dft_eV": 0.3, "difference_as_percent_of_the_gap": 0.6}, "(+2/+1)": {"VASP_eV": 1.39, "dft_eV": 1.42, "difference_as_percent_of_the_gap": 0.5}, "(+1/0)": {"VASP_eV": 4.42, "dft_eV": 4.43, "difference_as_percent_of_the_gap": 0.2}, "(0/−1)": {"VASP_eV": 5.73, "dft_eV": 5.75, "difference_as_percent_of_the_gap": 0.4}}, "formation_energy_from_the_elements_in_mid_gap": {"VASP_eV": 11.92, "dft_eV": 11.59, "difference_as_percent": -2.8}, "search_by_charge": {"+3": "It found no state more than 0.05 eV lower.", "+2": "It found no state more than 0.05 eV lower.", "+1": "It found no state more than 0.05 eV lower.", "0": "It found no state more than 0.05 eV lower.", "−1": "It found no state more than 0.05 eV lower."}}, "g0w0": {"method": "Our DFT code ran G₀W₀ from r²SCAN, without spin–orbit coupling, on the host's own cell, with a k-mesh of 6×6×6, and on the defect's closed shells, with the supercell's 128 sites and one k-point. A closed shell's quasiparticle gives the level with the atoms held, and our own code corrects that for the cell's size, taking its charge as a point. VASP's energy of the relaxation that follows is added where an electron leaves, and subtracted where one arrives. A level that takes several electrons at once is the mean of its steps. These levels weren't converged in the cell's size or checked against measurements, and a d or f level can depend strongly on the functional from which G₀W₀ starts.", "host's_gap_eV": 6.64, "levels": {"(+3/+2)": {"r²SCAN's_level_as_percent_of_HSE06's_gap": 5, "G₀W₀'s_level_above_its_valence_band_eV": 0.37, "as_percent_of_its_gap": 6, "steps": [{"from_charge": 3, "to_charge": 2, "G₀W₀'s_level_with_the_atoms_held_eV": 0.91, "r²SCAN's_relaxation_energy_eV": 0.55}]}, "(0/−1)": {"r²SCAN's_level_as_percent_of_HSE06's_gap": 99, "doubt": "Our DFT code warned of this quasiparticle, or it mixes several of r²SCAN's orbitals.", "G₀W₀'s_level_above_its_valence_band_eV": 6.34, "as_percent_of_its_gap": 95, "steps": [{"from_charge": -1, "to_charge": 0, "G₀W₀'s_level_with_the_atoms_held_eV": 5.87, "r²SCAN's_relaxation_energy_eV": 0.55, "change_in_a_larger_supercell_eV": -0.08}]}}}}, "HSE06": {"method": {"name": "HSE06 supercell at one k-point, with the atoms relaxed from where r²SCAN left them after a search in PBEsol, and also from where the other hybrid did, and corrected for its size, with r²SCAN's changes of energy in a larger supercell of 280 atoms", "program": "Our DFT code, after the semilocal runs in VASP 6.6.1, with our own scripts for the search, the relaxations and the size correction", "known_error": "As it's run here, against 33 measured levels of 4d and 5d metals on a site (21 in Si or Ge), this method was 0.12 eV off on average, or 10% of the gap (32% at worst), and mostly too high, where guessing mid-gap is 26% off. Any that it didn't find in the gap (6) count as at its edge. That passed our mark. The tests of the method as it's run here weren't blind: the calculation, and our rules for which values count, were refined after results on those cases had been seen, though nothing was fitted to them."}, "values": {"host_band_gap_eV": 5.79, "stable_charges": [2, 1, 0, -1], "transition_levels": [{"charges": "+2/+1", "above_valence_band_eV": 1.21, "below_conduction_band_eV": 4.58}, {"charges": "+1/0", "above_valence_band_eV": 4.2, "below_conduction_band_eV": 1.59}, {"charges": "0/-1", "above_valence_band_eV": 5.64, "below_conduction_band_eV": 0.15}], "capture_of_a_carrier": {"charge_before": 0, "captures": "hole", "zero_phonon_line_eV": 4.2, "relaxation_energy_eV": 0.57, "mean_phonon_energy_meV": 100, "huang_rhys_factor": null, "classical_barrier_to_nonradiative_capture_eV": 5.77, "emission_peak_if_radiative_eV": 3.63, "emission_width_at_300_K_eV": 0.57}}}, "DD-RSH-CAM": {"method": {"name": "DD-RSH-CAM supercell at one k-point, with the atoms relaxed from where r²SCAN left them after a search in PBEsol, and corrected for its size, with r²SCAN's changes of energy in a larger supercell of 280 atoms", "program": "Our DFT code, after the semilocal runs in VASP 6.6.1, with our own scripts for the search, the relaxations and the size correction", "known_error": "As it's run here, against 31 measured levels of 4d and 5d metals on a site (21 in Si or Ge), this method was 0.17 eV off on average, or 13% of the gap (32% at worst), and mostly too high, where guessing mid-gap is 25% off. Any that it didn't find in the gap (6) count as at its edge. That passed our mark. It gave no value for 2 more. The tests of the method as it's run here weren't blind: the calculation, and our rules for which values count, were refined after results on those cases had been seen, though nothing was fitted to them."}, "values": {"host_band_gap_eV": 6.54, "stable_charges": [3, 2, 1, 0, -1], "transition_levels": [{"charges": "+3/+2", "above_valence_band_eV": 0.36, "below_conduction_band_eV": 6.18}, {"charges": "+2/+1", "above_valence_band_eV": 1.54, "below_conduction_band_eV": 5.0}, {"charges": "+1/0", "above_valence_band_eV": 4.7, "below_conduction_band_eV": 1.84}, {"charges": "0/-1", "above_valence_band_eV": 6.16, "below_conduction_band_eV": 0.38}], "capture_of_a_carrier": {"charge_before": 0, "captures": "hole", "zero_phonon_line_eV": 4.7, "relaxation_energy_eV": 0.56, "mean_phonon_energy_meV": 103, "huang_rhys_factor": null, "classical_barrier_to_nonradiative_capture_eV": 7.6, "emission_peak_if_radiative_eV": 4.14, "emission_width_at_300_K_eV": 0.58}}}}, "agreement": "The functionals r²SCAN, HSE06 and DD-RSH-CAM agree that this defect can turn positive (a donor level) or negative (an acceptor level), but not on its charges: in r²SCAN and DD-RSH-CAM it is stable at a charge of +3, +2, +1, 0 and −1; in HSE06 at +2, +1, 0 and −1. A level counts here however deep it is, and needn't dope the crystal. Of the levels that can be compared, (0/−1) differs most: r²SCAN, HSE06 and DD-RSH-CAM put it 99%, 97% and 94% of the way up their gaps, and differ by 5% of the gap. These results aren't independent: the hybrids start from r²SCAN's structures and spins, or from each other's, and try no other charge, and r²SCAN takes HSE06's band edges.", "formation_energy_from_the_elements_in_mid_gap": {"about": "The guest comes from its element at 0 K, and any atom that it replaces returns to its own, so no compound limits their chemical potentials. The Fermi level is in the middle of HSE06's gap, and each method has its own lowest charge there. The elements have r²SCAN's structures and magnetic orders in each method, but for weak moments and moves worth under 0.05 eV, and any change that r²SCAN found in a larger supercell is added in each. Unless it's noted otherwise, the r²SCAN and rev-vdW-DF2 values are VASP's, shifted by our DFT code's difference from it on single points in r²SCAN. The HSE06 value comes from the same code and supercells as its levels, with no dispersion forces. The rev-vdW-DF2 value comes from single points in VASP on r²SCAN's structures and spins, at each charge within 0.5 eV of the lowest in r²SCAN. HSE06's and rev-vdW-DF2's formation energies haven't been checked against measurements. HSE06's value rests on elemental W, and a hybrid is poorly suited to a metal with partly filled d bands. The shift of VASP's values is 0.33 eV downwards.", "r²SCAN": {"program": "VASP, shifted towards our DFT code", "charge": 1, "energy_eV": 11.59}, "HSE06": {"program": "our DFT code", "charge": 1, "energy_eV": 11.65, "by_charge_with_fermi_level_at_valence_band_top_eV": {"+2": 7.54, "+1": 8.76, "0": 12.96, "−1": 18.6}}, "rev-vdW-DF2": {"program": "VASP, shifted towards our DFT code", "charge": 1, "energy_eV": 11.98}, "agreement": {"on_the_sign": "they agree", "spread_eV": 0.39, "spread_as_percent_of_the_mean_size": 3}}, "explaining_quantities": {"about": "These are for the first supercell, and the charges that came out stable, except those whose energy is only an estimate. Each functional relaxes from the last one's structure, and stops once it's predicted to gain under 8 meV more (16 in r²SCAN, after its first step), so distances may be a few hundredths of an Å off its own minimum, or still the last one's. One k-point can split bonds that should be equal, by as much as 6% for a soft centre in a narrow gap, and so a splitting of that size doesn't show a real distortion. A guest's move off its site may be false too. Orbitals are Kohn–Sham ones at the supercell's one k-point, which misses the band edges, and count from that functional's own valence-band top with no correction for the cell's charge, so they aren't transition levels. The nearest atoms needn't all be bonded.", "host_band_edges_on_r²SCAN's_structure_with_the_mean_potentials_aligned": {"r²SCAN": {"valence_band_top_eV": 0.0, "conduction_band_bottom_eV": 4.98}, "HSE06": {"valence_band_top_eV": -0.7, "conduction_band_bottom_eV": 5.09}}, "host_static_permittivity_in_r²SCAN_principal_values": [6.9, 6.9, 6.9], "r²SCAN": {"moments_and_shares": "within VASP's atomic spheres", "nearest_atoms_of_the_replaced_atom_Å": {"N": [1.56, 1.56, 1.56, 1.56]}, "by_charge": {"+3": {"nearest_atoms_Å": {"N": [1.81, 1.81, 1.81, 1.81]}, "guest_off_its_site_Å": 0.04, "largest_move_of_a_host_atom_Å": 0.27, "the_cell's_moment_μB": 0, "highest_filled_orbital": {"eV": -0.41, "percent_on_the_guest": 0}, "lowest_empty_orbital": {"eV": 0.96, "percent_on_the_guest": 71}}, "+2": {"nearest_atoms_Å": {"N": [1.84, 1.84, 1.84, 1.84]}, "guest_off_its_site_Å": 0.02, "largest_move_of_a_host_atom_Å": 0.29, "the_cell's_moment_μB": 1, "moment_on_the_guest_μB": 0.83, "highest_filled_orbital": {"eV": 0.93, "percent_on_the_guest": 74}, "lowest_empty_orbital": {"eV": 1.5, "percent_on_the_guest": 74}}, "+1": {"no_atom_moved_in_this_functional": true, "nearest_atoms_Å": {"N": [1.87, 1.87, 1.87, 1.87]}, "guest_off_its_site_Å": 0.02, "largest_move_of_a_host_atom_Å": 0.32, "the_cell's_moment_μB": 2, "moment_on_the_guest_μB": 1.65, "highest_filled_orbital": {"eV": 1.79, "percent_on_the_guest": 77}, "lowest_empty_orbital": {"eV": 3.95, "percent_on_the_guest": 82}}, "0": {"nearest_atoms_Å": {"N": [1.84, 1.86, 1.93, 1.93]}, "guest_off_its_site_Å": 0.18, "largest_move_of_a_host_atom_Å": 0.38, "the_cell's_moment_μB": 1, "moment_on_the_guest_μB": 0.86, "highest_filled_orbital": {"eV": 3.97, "percent_on_the_guest": 80}, "lowest_empty_orbital": {"eV": 4.84, "percent_on_the_guest": 83}}, "-1": {"is_settled": false, "nearest_atoms_Å": {"N": [1.84, 1.91, 1.91, 1.99]}, "guest_off_its_site_Å": 0.24, "largest_move_of_a_host_atom_Å": 0.45, "the_cell's_moment_μB": 0, "highest_filled_orbital": {"eV": 4.61, "percent_on_the_guest": 79}, "lowest_empty_orbital": {"eV": 5.42, "percent_on_the_guest": 49}}}}, "HSE06": {"moments_and_shares": "Hirshfeld's and Voronoi's, in our DFT code", "nearest_atoms_of_the_replaced_atom_Å": {"N": [1.56, 1.56, 1.56, 1.56]}, "by_charge": {"+2": {"nearest_atoms_Å": {"N": [1.83, 1.83, 1.83, 1.83]}, "guest_off_its_site_Å": 0.02, "largest_move_of_a_host_atom_Å": 0.28, "the_cell's_moment_μB": 1, "moment_on_the_guest_μB": 0.69, "highest_filled_orbital": {"eV": 0.79, "percent_on_the_guest": 55}, "lowest_empty_orbital": {"eV": 2.6, "percent_on_the_guest": 56}}, "+1": {"nearest_atoms_Å": {"N": [1.86, 1.86, 1.87, 1.87]}, "guest_off_its_site_Å": 0.02, "largest_move_of_a_host_atom_Å": 0.31, "the_cell's_moment_μB": 2, "moment_on_the_guest_μB": 1.39, "highest_filled_orbital": {"eV": 1.7, "percent_on_the_guest": 58}, "lowest_empty_orbital": {"eV": 4.97, "percent_on_the_guest": 58}}, "0": {"nearest_atoms_Å": {"N": [1.84, 1.85, 1.93, 1.93]}, "guest_off_its_site_Å": 0.18, "largest_move_of_a_host_atom_Å": 0.38, "the_cell's_moment_μB": 1, "moment_on_the_guest_μB": 0.7, "highest_filled_orbital": {"eV": 3.94, "percent_on_the_guest": 57}, "lowest_empty_orbital": {"eV": 5.88, "percent_on_the_guest": 24}}, "-1": {"nearest_atoms_Å": {"N": [1.83, 1.9, 1.9, 1.98]}, "guest_off_its_site_Å": 0.23, "largest_move_of_a_host_atom_Å": 0.45, "the_cell's_moment_μB": 0, "highest_filled_orbital": {"eV": 4.83, "percent_on_the_guest": 54}, "lowest_empty_orbital": {"eV": 6.35, "percent_on_the_guest": 16}}}}, "DD-RSH-CAM": {"moments_and_shares": "Hirshfeld's and Voronoi's, in our DFT code", "nearest_atoms_of_the_replaced_atom_Å": {"N": [1.56, 1.56, 1.56, 1.56]}, "by_charge": {"+3": {"nearest_atoms_Å": {"N": [1.8, 1.8, 1.8, 1.8]}, "guest_off_its_site_Å": 0.04, "largest_move_of_a_host_atom_Å": 0.26, "the_cell's_moment_μB": 0, "highest_filled_orbital": {"eV": -0.46, "percent_on_the_guest": 0}, "lowest_empty_orbital": {"eV": 2.76, "percent_on_the_guest": 53}}, "+2": {"nearest_atoms_Å": {"N": [1.83, 1.83, 1.83, 1.83]}, "guest_off_its_site_Å": 0.03, "largest_move_of_a_host_atom_Å": 0.28, "the_cell's_moment_μB": 1, "moment_on_the_guest_μB": 0.71, "highest_filled_orbital": {"eV": 0.66, "percent_on_the_guest": 54}, "lowest_empty_orbital": {"eV": 3.41, "percent_on_the_guest": 56}}, "+1": {"nearest_atoms_Å": {"N": [1.86, 1.86, 1.87, 1.87]}, "guest_off_its_site_Å": 0.02, "largest_move_of_a_host_atom_Å": 0.31, "the_cell's_moment_μB": 2, "moment_on_the_guest_μB": 1.42, "highest_filled_orbital": {"eV": 1.53, "percent_on_the_guest": 58}, "lowest_empty_orbital": {"eV": 5.9, "percent_on_the_guest": 57}}, "0": {"nearest_atoms_Å": {"N": [1.84, 1.85, 1.92, 1.92]}, "guest_off_its_site_Å": 0.16, "largest_move_of_a_host_atom_Å": 0.37, "the_cell's_moment_μB": 1, "moment_on_the_guest_μB": 0.71, "highest_filled_orbital": {"eV": 4.01, "percent_on_the_guest": 57}, "lowest_empty_orbital": {"eV": 6.73, "percent_on_the_guest": 22}}, "-1": {"nearest_atoms_Å": {"N": [1.84, 1.9, 1.91, 1.97]}, "guest_off_its_site_Å": 0.19, "largest_move_of_a_host_atom_Å": 0.42, "the_cell's_moment_μB": 0, "highest_filled_orbital": {"eV": 4.98, "percent_on_the_guest": 56}, "lowest_empty_orbital": {"eV": 7.18, "percent_on_the_guest": 12}}}}}, "structure": {"host": {"relaxed_in": "r²SCAN", "relaxed_by": "our DFT code", "cell": {"a": 3.61}, "sites": [["B", "4a", 0, 0, 0], ["N", "4c", 0.25, 0.25, 0.25]], "starting_structure": "a measured one from the Crystallography Open Database"}, "defect_in_r²SCAN": {"supercell_vectors_Å": [[-7.219, 0.0, 7.219], [0.0, 7.219, 7.219], [-7.219, 7.219, 0.0]], "the_16_nearest_atoms_from_the_guest_by_charge_Å": {"+3": [["N", 1.03, -1.02, -1.08], ["N", -1.06, -1.06, 1.01], ["N", 1.06, 1.06, 1.01], ["N", -1.03, 1.02, -1.08], ["B", 0.02, -1.89, 1.85], ["B", -1.89, 0.02, 1.85], ["B", 1.89, -0.02, 1.85], ["B", -0.02, 1.89, 1.85], ["B", 1.89, -1.88, 0.0], ["B", -1.89, 1.89, 0.0], ["B", -1.89, -1.89, -0.06], ["B", 1.89, 1.89, -0.06], ["B", -0.03, -1.88, -1.92], ["B", -1.88, -0.03, -1.92], ["B", 1.88, 0.03, -1.92], ["B", 0.03, 1.88, -1.92]], "+2": [["N", -1.04, 1.03, -1.11], ["N", 1.04, -1.03, -1.11], ["N", 1.07, 1.06, 1.06], ["N", -1.07, -1.06, 1.06], ["B", -1.87, 1.86, -0.02], ["B", 0.0, 1.88, 1.86], ["B", 1.87, -1.86, -0.02], ["B", 0.0, -1.88, 1.86], ["B", -1.88, 0.0, 1.86], ["B", 1.88, 0.0, 1.86], ["B", -1.87, -1.87, -0.03], ["B", 1.87, 1.87, -0.03], ["B", -0.01, -1.87, -1.91], ["B", 0.01, 1.87, -1.91], ["B", -1.87, -0.01, -1.91], ["B", 1.87, 0.01, -1.91]], "+1": [["N", 1.09, 1.08, 1.06], ["N", -1.09, -1.09, 1.06], ["N", -1.08, 1.07, -1.1], ["N", 1.07, -1.07, -1.1], ["B", 0.01, 1.86, 1.84], ["B", 1.87, 0.01, 1.85], ["B", -1.87, -0.02, 1.85], ["B", -0.02, -1.87, 1.84], ["B", -1.86, 1.86, -0.04], ["B", 1.86, 1.86, -0.01], ["B", 1.86, -1.87, -0.04], ["B", -1.87, -1.87, -0.01], ["B", -0.01, 1.86, -1.88], ["B", 1.86, -0.02, -1.88], ["B", 0.01, -1.86, -1.88], ["B", -1.86, 0.01, -1.88]], "0": [["N", 1.12, -1.12, -0.93], ["N", -1.13, 1.13, -0.94], ["N", 1.04, 1.04, 1.24], ["N", -1.04, -1.04, 1.24], ["B", 1.88, -0.03, -1.68], ["B", 0.03, -1.89, -1.68], ["B", -0.04, 1.89, -1.68], ["B", -1.89, 0.04, -1.68], ["B", 1.83, 1.83, 0.21], ["B", -1.83, -1.83, 0.21], ["B", 1.87, -1.87, 0.15], ["B", -1.88, 1.88, 0.15], ["B", 1.82, 0.02, 2.02], ["B", -0.02, -1.83, 2.02], ["B", 0.02, 1.83, 2.02], ["B", -1.83, -0.02, 2.02]], "-1, not settled": [["N", -1.19, 1.0, -0.99], ["N", 1.06, 0.91, 1.3], ["N", 1.07, -1.3, -0.91], ["N", -1.01, -1.21, 1.22], ["B", -0.07, 1.73, -1.72], ["B", 1.82, -0.21, -1.62], ["B", 1.82, 1.63, 0.21], ["B", -1.91, -0.13, -1.69], ["B", -1.91, 1.7, 0.14], ["B", 0.01, -2.04, -1.65], ["B", 0.01, 1.66, 2.04], ["B", -1.81, -1.97, 0.2], ["B", -1.81, -0.19, 1.99], ["B", 1.82, -2.03, 0.15], ["B", 1.82, -0.14, 2.03], ["N", 0.87, 0.74, -2.53]]}}}, "notes": {"on all the methods": ["Charges from +3 to −3 were calculated, in a supercell of 128 atoms whose images lie 10.2 Å apart. There, at one mean-value k-point, away from Γ, VASP relaxed 58 defect structures with PBEsol, and then, with r²SCAN, the best at each charge that the defect held. A relaxation stops, often at its first step in the second functional, once it is predicted to gain under 4 meV more in the first or 8 meV in the second (16 after its first step), and that gain is counted. One that runs out of steps may have up to 50 meV left. The size correction (after Kumagai and Oba) uses a static permittivity of 6.9. Of the structures in PBEsol, 28 began from random distortions, at charges of +3, +2, +1, 0 and −1. Where PBEsol left other forms near the best there, the lowest few were relaxed in r²SCAN too. That stage found no clearly lower state that is counted.", "Only the nearest neighbours are listed, so longer bonds may be left out.", "Every value leaves out spin–orbit coupling, which in r²SCAN hardly changes the host's gap. It is strong in the 5d shell of W, so any level or spin that involves that shell is less sure.", "The host was relaxed with its symmetry kept. On a coarser k-mesh that both codes took, VASP's gap with the supercell's PAW files differs from our DFT code's in HSE06 by −0.008 eV (−0.1%), and in DD-RSH-CAM by −0.005 eV (−0.1%).", "DD-RSH-CAM's share of exact exchange comes from the electronic permittivity in r²SCAN, and wasn't made self-consistent. Fitted to the screening in the random-phase approximation on r²SCAN's bands, its inverse range is 1.65 Å⁻¹.", "The search can still miss a lower structure. In 91 settled defects of a random sample, twelve further random starting structures at each charge that they held lowered the least energy at some Fermi level by over 0.1 eV in 11, in r²SCAN's first supercell. The median of those falls was 0.4 eV (17% of the gap), and the largest 1.9 eV. Counting unstable charges too, 27 of 424 states fell by over 0.1 eV. This record's values include no such further random structures.", "To scale any error here, 0.1 eV is 1.7% of this crystal's gap in HSE06. The tests and other runs of ours that the methods' notes cite mostly used earlier builds of the programs."], "on r²SCAN": ["Aligned by the mean electrostatic potential, HSE06's valence-band top lies 0.70 eV below r²SCAN's, and its conduction-band bottom 0.11 eV above r²SCAN's, whose gap is 4.98 eV with the supercell's settings. Unless it is said below, a deep level stays put while those edges move, so its depth changes by that edge's shift.", "With r²SCAN, VASP also relaxed the states that are stable or nearly so in a larger supercell, of 280 atoms whose images lie 13.0 Å apart, and corrected them likewise. That changed their energies by −0.22 eV at +3, −0.21 eV at +2, −0.29 eV at +1, −0.34 eV at 0 and −0.42 eV at −1. The results include those changes, while the structures and the relaxation that follows a capture are the first cell's. Any other charge takes the change of the nearest one that was repeated. Counting from the valence-band top, the first cell alone gave (+3/+2) at 0.27 eV; (+2/+1) at 1.47 eV; (+1/0) at 4.46 eV. A still larger cell might move the formation energy by up to as much again, either way.", "At a charge of +3, it has 4 N at 1.81 Å, where B had 4 N at 1.56 Å. At a charge of +2, with one unpaired electron and 85% of the atoms' spin on one W, it has 4 N at 1.84 Å, where B had 4 N at 1.56 Å. At a charge of +1, with two unpaired electrons and 87% of the atoms' spin on one W, it has 4 N at 1.87 Å, where B had 4 N at 1.56 Å. At a charge of 0, with one unpaired electron and 87% of the atoms' spin on one W, it has 4 N at 1.84 to 1.93 Å, where B had 4 N at 1.56 Å. At a charge of −1, it has 4 N at 1.84 to 1.99 Å, where B had 4 N at 1.56 Å.", "At a charge of +2 the defect can capture an electron from the conduction-band bottom, which frees 4.40 eV. The atoms then move, by 0.5 amu^½ Å in mass-weighted distance, and give 0.53 eV to phonons, so the emission peaks at 3.87 eV. Of that relaxation, 0.18 eV is the correction for the cell's size, mostly for the ions' polarisation beyond it. The motion and its forces are only those within the cell. By the forces that set off that motion, the phonons' mean energy is 126 meV, and so the Huang–Rhys factor is 4.2. That makes the band 0.61 eV wide at half its height in the cold, and 0.61 eV at 300 K. The two states' parabolas cross 7.1 eV up, which is the classical barrier to capture without light. Any error in HSE06's gap passes into these energies. Stiff modes rule the phonons' mean energy, so the Huang–Rhys factor is a lower bound. This isn't the light of a transition within W's own d or f shells, which wasn't calculated. In our tests of an earlier version of this method in GaN, emission peaks were 0.15 to 0.9 eV too low, or 4 to 26% of its gap.", "Where W has a partly filled d or f shell, its levels are less sure, since r²SCAN misplaces such a shell. The spin isn't settled, since in the first supercell, with two unpaired electrons the charge of −1 lies only about 0.01 eV higher than with none. That near the valence-band top, and at so high a charge, (+3/+2) may not lie in the gap at all, given the error of the correction for the cell's size.", "With the Fermi level at the valence-band top, the formation energy is 30.83 eV at a charge of −3. By these runs that charge is never stable, and in a larger cell the defect may not keep it.", "N₂ is taken as no richer than at 1000 K and 1 bar, and all else is at 0 K.", "The supercell's shape and volume were held, and the strain around this W reaches its images, so the formation energies may be too high or too low.", "At a charge of −2, where it isn't stable, the last carriers may be the band's own, which only so small a cell holds near the defect. The size correction reaches 3.2 eV in the first supercell, so the energy at a charge of +3 and +2 is less sure. The level (+3/+2) lies inside r²SCAN's own valence band, and would leave the gap if it moved with that edge to HSE06's. The level (0/−1) lies inside r²SCAN's own conduction band, and would leave the gap if it moved with that edge to HSE06's. The level (0/−1) lies so near the conduction-band bottom that the charge −1 may not be stable. HSE06 often makes so wide a gap too narrow, by a few tenths of an eV or, in the widest, by over 2 eV, so levels may lie further from one edge or both than is given, and one just inside the true gap may be missed. The edges' error also passes into the formation energies of charged states, and of those with a shallow or localised carrier.", "The chemical potentials rest on energies at 0 K in r²SCAN, by our DFT code, of the elements, the host and any competing phases, each relaxed within its symmetry and searched for lower magnetic states in small cells. Those phases were picked from lists of known and predicted crystals by earlier calculations and learned potentials' estimates, so one may have been missed. Unmeasured cells that seem to be only the host with a little of the guest weren't counted."], "on HSE06": ["Our DFT code then relaxed the perfect cell and ten of the defect's structures in HSE06, on the same lattice. The perfect cell's atoms hardly moved. The valence-band top is the perfect cell's highest level, moved by HSE06's step from its k-point to the true top, and the gap of 5.8 eV is HSE06's by our DFT code.", "At each structure's end our DFT code searched for a lower electronic state, with the net spin free. The atoms were held in that search, so it can miss a state that is lower only once they have moved. For the states that count it found none more than 0.03 eV lower.", "At a charge of −2 the defect was also relaxed from the structure and spin that it has in DD-RSH-CAM, which gave no clearly lower state that it holds tightly.", "With r²SCAN, VASP also relaxed the states that are stable or nearly so in a larger supercell, of 280 atoms whose images lie 13.0 Å apart, and corrected them likewise. That changed their energies by −0.22 eV at +3, −0.21 eV at +2, −0.29 eV at +1, −0.34 eV at 0 and −0.42 eV at −1. HSE06 wasn't run in that cell, and its energies at those charges are given the same changes. Any other charge takes the change of the nearest one that was repeated.", "As the Fermi level rises through the gap, the defect's charge goes from +2 to +1, then 0, then −1. (+2/+1) lies 1.21 eV above the valence-band top and 4.58 eV below the conduction-band bottom. (+1/0) lies 4.20 eV above the valence-band top and 1.59 eV below the conduction-band bottom. (0/−1) lies 5.64 eV above the valence-band top and 0.15 eV below the conduction-band bottom.", "Counting from the valence-band top, the study from r²SCAN's energies, in the same gap, has (+3/+2) at 0.27 eV; (+2/+1) at 1.39 eV; (+1/0) at 4.42 eV; (0/−1) at 5.73 eV.", "At a charge of +2, with one unpaired electron and 70% of the atoms' spin on one W, it has 4 N at 1.83 Å, where B had 4 N at 1.56 Å. At a charge of +1, with two unpaired electrons and 70% of the atoms' spin on one W, it has 4 N at 1.86 Å, where B had 4 N at 1.56 Å. At a charge of 0, with one unpaired electron and 70% of the atoms' spin on one W, it has 4 N at 1.84 to 1.93 Å, where B had 4 N at 1.56 Å. At a charge of −1, it has 4 N at 1.83 to 1.98 Å, where B had 4 N at 1.56 Å.", "The defect's own relaxation in HSE06 gained 0.01 eV at +3, 0.02 eV at +2, 0.01 eV at +1, 0.01 eV at 0, 0.02 eV at −1, 0.02 eV at −2 and 0.04 eV at −3.", "At a charge of 0 the defect can capture a hole from the valence-band top, which frees 4.20 eV. The atoms then move, by 2.6 amu^½ Å in mass-weighted distance, and give 0.57 eV to phonons, so the emission peaks at 3.63 eV. Of that relaxation, 0.17 eV is the correction for the cell's size, mostly for the ions' polarisation beyond it. The motion and its forces are only those within the cell. By the forces that set off that motion, the phonons' mean energy is 100 meV. That makes the band 0.56 eV wide at half its height in the cold, and 0.57 eV at 300 K. The two states' parabolas cross 5.8 eV up, which is the classical barrier to capture without light. Any error in HSE06's gap passes into these energies. Stiff modes rule the phonons' mean energy, and far softer ones the atoms' motion, so that Huang–Rhys factor can't be trusted. This isn't the light of a transition within W's own d or f shells, which wasn't calculated. This hybrid's light, as it's calculated here, wasn't checked against measurement.", "Where W has a partly filled d or f shell, its levels are less sure, since its starting structures and spins come from semilocal functionals, and a hybrid too can misplace such a shell.", "HSE06 often makes so wide a gap too narrow, by a few tenths of an eV or, in the widest, by over 2 eV, so levels may lie further from one edge or both than is given, and one just inside the true gap may be missed."], "on DD-RSH-CAM": ["Our DFT code then relaxed the perfect cell and eleven of the defect's structures in DD-RSH-CAM, on the same lattice. The perfect cell's atoms hardly moved. The valence-band top is the perfect cell's highest level, moved by DD-RSH-CAM's step from its k-point to the true top, and the gap of 6.5 eV is DD-RSH-CAM's by our DFT code. DD-RSH-CAM's share of exact exchange falls from 100% at short range to 22% at long range, which is the inverse of the crystal's electronic permittivity, and is half way between at 0.3 Å.", "At each structure's end our DFT code searched for a lower electronic state, with the net spin free. The atoms were held in that search, so it can miss a state that is lower only once they have moved. For the states that count it found none more than 0.03 eV lower.", "With r²SCAN, VASP also relaxed the states that are stable or nearly so in a larger supercell, of 280 atoms whose images lie 13.0 Å apart, and corrected them likewise. That changed their energies by −0.22 eV at +3, −0.21 eV at +2, −0.29 eV at +1, −0.34 eV at 0 and −0.42 eV at −1. DD-RSH-CAM wasn't run in that cell, and its energies at those charges are given the same changes. Any other charge takes the change of the nearest one that was repeated.", "As the Fermi level rises through the gap, the defect's charge goes from +3 to +2, then +1, then 0, then −1. (+3/+2) lies 0.36 eV above the valence-band top and 6.18 eV below the conduction-band bottom. (+2/+1) lies 1.54 eV above the valence-band top and 5.00 eV below the conduction-band bottom. (+1/0) lies 4.70 eV above the valence-band top and 1.84 eV below the conduction-band bottom. (0/−1) lies 6.16 eV above the valence-band top and 0.38 eV below the conduction-band bottom.", "Counting from the valence-band top, the study from r²SCAN's energies, in HSE06's gap of 5.8 eV, has (+3/+2) at 0.27 eV; (+2/+1) at 1.39 eV; (+1/0) at 4.42 eV; (0/−1) at 5.73 eV. That puts (+3/+2) 5.52 eV, (+2/+1) 4.40 eV, (+1/0) 1.37 eV and (0/−1) 0.06 eV below HSE06's conduction-band bottom.", "At a charge of +3, it has 4 N at 1.80 Å, where B had 4 N at 1.56 Å. At a charge of +2, with one unpaired electron and 71% of the atoms' spin on one W, it has 4 N at 1.83 Å, where B had 4 N at 1.56 Å. At a charge of +1, with two unpaired electrons and 71% of the atoms' spin on one W, it has 4 N at 1.86 Å, where B had 4 N at 1.56 Å. At a charge of 0, with one unpaired electron and 71% of the atoms' spin on one W, it has 4 N at 1.84 to 1.92 Å, where B had 4 N at 1.56 Å. At a charge of −1, it has 4 N at 1.84 to 1.97 Å, where B had 4 N at 1.56 Å.", "The defect's own relaxation in DD-RSH-CAM gained 0.02 eV at +3, 0.02 eV at +2, 0.02 eV at +1, 0.02 eV at 0, 0.04 eV at −1, 0.03 eV at −2 and 0.05 eV at −3.", "At a charge of 0 the defect can capture a hole from the valence-band top, which frees 4.70 eV. The atoms then move, by 2.4 amu^½ Å in mass-weighted distance, and give 0.56 eV to phonons, so the emission peaks at 4.14 eV. Of that relaxation, 0.17 eV is the correction for the cell's size, mostly for the ions' polarisation beyond it. The motion and its forces are only those within the cell. By the forces that set off that motion, the phonons' mean energy is 103 meV. That makes the band 0.57 eV wide at half its height in the cold, and 0.58 eV at 300 K. The two states' parabolas cross 7.6 eV up, which is the classical barrier to capture without light. Any error in DD-RSH-CAM's gap passes into these energies. Stiff modes rule the phonons' mean energy, and far softer ones the atoms' motion, so that Huang–Rhys factor can't be trusted. This isn't the light of a transition within W's own d or f shells, which wasn't calculated. This hybrid's light, as it's calculated here, wasn't checked against measurement.", "Where W has a partly filled d or f shell, its levels are less sure, since its starting structures and spins come from semilocal functionals, and a hybrid too can misplace such a shell."]}, "run_times": ["HSE06 single point, with a search for lower states, in our DFT code, 2 runs (128 atoms): 215 to 704 s each on 8 vCPUs (AMD EPYC, Intel Xeon).", "HSE06 relaxation, with a search for lower states, in our DFT code, 11 runs (128 atoms): 81 to 5,931 s each on 8 vCPUs (AMD EPYC, Intel Xeon).", "HSE06 band edges of the host in our DFT code (2 atoms): 5 s on 16 vCPUs (AMD EPYC).", "DD-RSH-CAM single point, with a search for lower states, in our DFT code, 2 runs (128 atoms): 271 to 1,060 s each on 8 vCPUs (AMD EPYC, Intel Xeon).", "DD-RSH-CAM relaxation, with a search for lower states, in our DFT code, 12 runs (128 atoms): 178 to 12,079 s each on 8 vCPUs (AMD EPYC, Intel Xeon).", "DD-RSH-CAM band edges of the host in our DFT code (2 atoms): 8 s on 16 vCPUs (AMD EPYC).", "HSE06 single point of a reference in our DFT code, 2 runs (1 to 12 atoms): 19 to 24 s each on 8 vCPUs (AMD EPYC).", "r²SCAN single point, with a search for lower states, in our DFT code, 6 runs (128 atoms): 38 to 423 s each on 8 vCPUs (AMD EPYC, Intel Xeon).", "r²SCAN single point of a reference in our DFT code, 2 runs (1 to 12 atoms): 3 to 6 s each on 8 vCPUs (AMD EPYC).", "G₀W₀ of the host in our DFT code (2 atoms): 7 s on 16 vCPUs (AMD EPYC).", "G₀W₀ of a doped supercell in our DFT code, 2 runs (128 atoms): 47 to 55 s each on 16 vCPUs (AMD EPYC)."]}